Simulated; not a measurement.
{"property": "adsorption energy", "adsorbate": "H", "adsorbate_name": "hydrogen atom", "adsorbate_formula": "H", "surface": "bare RuAl(110)", "series": ["Adsorption of single atoms on bare RuAl(110), changing the element", "Adsorption of H on bare silicides and aluminides, changing the compound"], "definition": "The energy of the slab with one adsorbate, less those of the relaxed clean slab and the free adsorbate, so that a negative one means binding. It has no zero-point, thermal or spin–orbit term.", "method": "Plane-wave PAW DFT, with a dipole correction and Gaussian smearing of 0.2 eV, extrapolated to none. r²SCAN+rVV10 relaxed the slabs at a cutoff of 570 eV with a shifted 2×2 mesh, and their energies are single points with a Γ-centred 3×3 mesh. rev-vdW-DF2, vdW-DF2 and RPBE each relaxed the lowest structure and its references again, with no search of its own (so a looser form may be lower in it) and with the slab scaled to its own lattice, at 510 eV (570 for vdW-DF2). The free adsorbate is in a box, at Γ with 0.01 eV of smearing. The DFT code's cutoffs are the middle of a smooth edge, and its single points have its search for lower electronic states. The slab's runs have no spin, though r²SCAN+rVV10 would lower the clean one's free energy at this smearing by 0.04 eV by making it magnetic, which is probably an artefact.", "slab": "The slab was cut from the bulk crystal, with 4 atomic layers. The lowest 2 are held at the bulk's places. Its cell has 32 Ru and 32 Al, and one adsorbate on one side, which is 1.00 per nm².", "search": "The learned potential PET-MAD with D3 and another learned potential proposed poses from 128 starts and 8 further moves. DFT took a few steps in 7 trials, and went on to relax 3. The search didn't look for reactions with the surface or for sites beneath it, which may lie lower. Starts were put in contact, so a barrier may lie between the gas and a structure here.", "known_errors": "Against 21 measured energies of atoms, CH₃, CO and NO on late transition metals, most at a higher coverage than ours, r²SCAN+rVV10 failed our check. It missed them by 0.55 eV on average (23% of their mean), always binding too strongly, and changes between like cases by 0.14 eV (38%). The other methods' errors in the energies were 20% in rev-vdW-DF2, 8% in vdW-DF2 and 8% in RPBE. For CO and NO alone r²SCAN+rVV10's error was 51%, and it put CO on another site on 4 of 5 metals where it is measured on top. Against the RPA on its own structures, on Cu, Ru, Mo and TiN, r²SCAN+rVV10 bound molecules more strongly by 0.42 eV on average (44%, in 38 cases), and atoms and radicals by 0.45 eV (12%, in 17). rev-vdW-DF2 did so by 21% and 13%. In 70 random cases, two searches that were at least as thorough as this one differed by over 0.05 eV in five (by up to 1.2 eV, or about 50%), and in a sixth only one of them found a minimum with the molecule whole. So a lower structure is missed in a few per cent or more. In 25 cases, 1.3 to 2 times the area moved the energy by 0.02 eV on average (1%), and 0.19 at most. On ten metallic faces two more held layers moved CO's and O's energies by 0.06 eV on average (2%), and by 0.13 at most.", "adsorption_energy_eV": {"r²SCAN+rVV10": -3.13, "rev-vdW-DF2": -3.08, "vdW-DF2": -2.79, "RPBE": -2.83}, "agreement": "The 4 functionals agree on the sign. They span 0.34 eV, or 11% of r²SCAN+rVV10's value.", "the_same_from_half_of_H2_eV": {"r²SCAN+rVV10": -0.79, "rev-vdW-DF2": -0.65, "vdW-DF2": -0.35, "RPBE": -0.54}, "in_r²SCAN+rVV10": {"geometry": {"about": "A bond here is a distance within 0.4 Å of the sum of two covalent radii, or 0.3 Å with H.", "binding": "It is bonded to 2 Ru of the surface.", "bonds_to_the_surface": {"adsorbate H to surface Ru": {"ang": [1.8, 1.8], "bond_index_ICOBI": [0.27, 0.27]}}, "height_of_its_lowest_H_over_the_outermost_Al_and_Ru_ang": 0.97, "largest_move_in_the_slab_but_for_H_ang": {"Ru": 0.06}, "shortest_distance_to_its_periodic_images_ang": 10.31}, "parts_of_the_energy_eV": {"straining_the_slab": 0.03, "joining_the_two_in_those_shapes": -3.16}, "rVV10's_term_within_the_whole_eV": -0.03, "bader_charges_e": {"net_on_the_adsorbate's_atoms": -0.4, "at_its_closest_bonds_before_and_after": {"surface Ru": [-1.84, -1.65]}}, "work_function_clean_and_covered_eV": [4.82, 4.82], "d_band_centre_of_the_clean_site_from_the_fermi_level_eV": {"Ru": -0.92}, "moments_muB": {"free_adsorbate": 1.0, "clean_slab": 0.0, "slab_with_the_adsorbate": 0.0, "of_which_on_the_adsorbate_by_hirshfeld": 0.0}, "vibrations": {"about": "Harmonic and unscaled. The slab is fixed. Modes against the surface are rough, and those under 100 cm⁻¹ aren't listed.", "adsorbed_per_cm": [1192, 1109, 454], "change_of_zero_point_energy_on_adsorption_eV": 0.17}, "other_relaxed_structures": [{"binding": "It is bonded to 1 Ru of the surface.", "closest_bonds": ["adsorbate H to surface Ru, 1.67 Å"], "energy_from_the_same_zero_eV": -2.72}], "structure": {"about": "In Å, from the slab's nearest atom, with z along the outward normal.", "cell_ang": [[11.907, 0.0, 0.0], [-5.954, 8.42, 0.0], [0.0, 0.0, 23.0]], "adsorbate": ["H 1.50 0.35 0.92"], "nearest_atoms_of_the_slab": ["Ru 0.00 0.00 0.00", "Ru 3.01 0.00 0.00", "Al 1.50 2.13 -0.08", "Al 1.50 -2.11 -0.07", "Al 1.50 0.00 -2.13", "Al -1.47 2.12 -0.06", "Al 4.49 2.11 -0.06", "Ru 2.99 2.10 -2.15", "Ru 0.02 2.10 -2.15", "Al -1.47 -2.12 -0.06"]}}, "as_the_other_functionals_relaxed_it": {"rev-vdW-DF2": {"lattice_longer_by_percent": 0.5, "bond_from_its_H_to_Ru_ang": 1.81}, "vdW-DF2": {"lattice_longer_by_percent": 2.7, "bond_from_its_H_to_Ru_ang": 1.85}, "RPBE": {"lattice_longer_by_percent": 1.5, "bond_from_its_H_to_Ru_ang": 1.82}}, "orbital_levels_from_the_vacuum_eV": {"about": "An empty level within 1.2 eV of the vacuum is left out.", "r²SCAN+rVV10": {"free_adsorbate": {"highest_filled": -7.98}}}, "runs_below": "They are those on the slab with its adsorbate, and any that ran out of memory. The references' had like inputs, and are left out with their warnings. The first steps were stopped after six on purpose, which the DFT code can call a failure.", "run_times": ["relaxations with a learned potential, and not DFT (65 atoms): 6 s on one shared H100.", "search for poses with the learned potential PET-MAD-S 1.6.0 and D3 (65 atoms): 260 s on 16 vCPUs (AMD EPYC).", "r²SCAN+rVV10 first steps from several poses in the DFT code, 2 runs (65 atoms): 361 to 370 s each on 8 vCPUs (AMD EPYC).", "r²SCAN+rVV10 relaxation (65 atoms): 57 s on 8 vCPUs (AMD EPYC).", "r²SCAN+rVV10 forces at displaced structures, for vibrations, in the DFT code (65 atoms): 218 s on 8 vCPUs (AMD EPYC).", "r²SCAN+rVV10 single point, 2 runs (65 atoms): 237 to 427 s each on 8 vCPUs (AMD EPYC).", "rev-vdW-DF2 relaxation (65 atoms): 50 s on 8 vCPUs (AMD EPYC).", "rev-vdW-DF2 single point (65 atoms): 42 s on 8 vCPUs (AMD EPYC).", "vdW-DF2 relaxation (65 atoms): 96 s on 8 vCPUs (AMD EPYC).", "vdW-DF2 single point (65 atoms): 69 s on 8 vCPUs (AMD EPYC).", "RPBE relaxation (65 atoms): 40 s on 8 vCPUs (AMD EPYC).", "RPBE single point (65 atoms): 32 s on 8 vCPUs (AMD EPYC)."]}